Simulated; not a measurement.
{"formula": "YSF", "space_group": "P4/nmm", "property": "Bader charges", "method": {"name": "r²SCAN, with Bader's analysis of the density", "program": "our DFT code", "known_error": "In our tests on over 100 crystals, our DFT code's and VASP's mean charges of an element differed by 0.01 e in the median, and by about 0.3 e at most, in perchlorates, where our DFT code's match a calculation with all the electrons."}, "notes": ["A Bader charge is not an oxidation state: in a salt it's usually smaller, and in an alloy it also counts how the atoms share the space.", "Our own script averages the atoms' charges, and gives any maximum of the density on a bond between two like atoms of a non-metal or metalloid to those atoms.", "The remaining notes are on the crystal's structure and ground state.", "The gap in r²SCAN is typically 20 to 30% too narrow, by our tests."], "caution": "The crystal's structure or ground state is in some doubt; see the notes after the results.", "structure": {"origin_choice": 2, "cell": {"a": 3.777, "c": 6.82}, "sites": [["Y", "2c", 0.25, 0.25, 0.227], ["S", "2c", 0.25, 0.25, 0.6457], ["F", "2a", 0.75, 0.25, 0]], "relaxed_in": "r²SCAN", "starting_structure": "a calculated one from the Materials Project"}, "values": {"mean_charges_e": {"Y": 2.16, "S": -1.31, "F": -0.85}, "mean_basin_volumes_Å3": {"Y": 12.9, "S": 24.2, "F": 11.5}}, "ground_state": {"method": "r²SCAN", "program": "our DFT code", "energy_above_hull_meV_per_atom": 0, "magnetic_order": "none"}, "notes_on_the_results": {"notes": ["The remaining notes are on the crystal's structure and ground state.", "Only estimates put some other structures of this formula higher, so one may still be lower. They rest partly on a stored DFT result in our DFT code's r²SCAN, and partly on a structure that a learned potential relaxed, and DFT didn't."]}, "run_times": {"this_property": ["Our DFT code, r²SCAN single point with Bader charges (6 atoms, 384 k-points): 3 s on 4 vCPUs (AMD EPYC)."]}}